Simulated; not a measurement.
{"formula": "CeSi", "space_group": "Pnma", "property": "relaxed structure and formation energy", "method": {"name": "r²SCAN", "program": "dft", "known_error": "On alloys and other crystals with few anions or none in our tests, it missed measured formation enthalpies by 0.05 eV per atom and volumes by 1.5% on average. Its competing phases and elements may have used any of our builds."}, "notes": ["A learned potential took the relaxation's first steps, and DFT finished it. No distortion of lower symmetry was looked for, except any that an order of spins or orbitals brings, so the crystal may be unstable against one.", "The states at the Fermi level are averaged over about 0.1 eV.", "The formation energy is relative to fcc Ce and diamond Si.", "A real form can lie above another if it is made at high pressure or temperature. DFT can also misrank two forms, as r²SCAN puts rutile above anatase, and hcp Co above bcc.", "r²SCAN leaves the 4f electron of trivalent Ce at the Fermi level, which can make an insulator a metal. A partly filled 4f shell has several states in r²SCAN, and a calculation can end in one that is up to 0.1 eV per atom above the lowest.", "r²SCAN can give a metal moments that are too large, or that the real one lacks, and can choose the wrong order.", "The moment on Ce is the spin alone, without the orbital moment, which opposes the spin and is usually larger."], "caution": "Some of these results are doubtful; see the notes after them.", "structure": {"cell": {"a": 8.281, "b": 3.962, "c": 5.962}, "sites": [["Ce", "4c", 0.1795, 0.25, 0.1147], ["Si", "4c", 0.0334, 0.25, 0.6149]], "relaxed_in": "r²SCAN", "before_relaxation": {"source": "a measured one from the Crystallography Open Database", "space_group": "Pnma", "cell": {"a": 8.3, "b": 3.955, "c": 5.952}, "sites": [["Ce", "4c", 0.1794, 0.25, 0.113], ["Si", "4c", 0.0336, 0.25, 0.6205]]}}, "values": {"formation_energy_eV_per_atom": -0.743, "energy_above_hull_meV_per_atom": 11, "cohesive_energy_eV_per_atom": 5.06, "band_gap_eV": 0.0, "states_at_fermi_level_per_eV_per_atom": 1.15, "unenhanced_sommerfeld_coefficient_mJ_per_K2_per_mol_of_atoms": 2.71, "density_g_per_cm3": 5.71, "volume_Å3_per_atom": 24.45, "magnetic_order": "ferromagnetic", "kind_of_order_is_decided_in_this_method": false, "net_moment_μB_per_formula_unit": 1.46, "dimensions_of_bonding": 3, "is_polar": false, "nearest_neighbours_Å": {"Si–Si": 2.47, "Ce–Si": 3.09}, "neighbours": {"Ce": "7 Si at 3.09 to 3.23 Å and 8 Ce (4 at 3.76, 2 at 3.83 and 2 at 3.96 Å)", "Si": "2 Si at 2.47 Å (107° apart) and 7 Ce at 3.09 to 3.23 Å"}, "lowest_mixture_of_other_formulas": [{"formula": "Ce5Si4", "space_group": "P4_12_12", "share_of_atoms": 0.562, "formation_energy_eV_per_atom": -0.711, "structure_is_from": "the Materials Project"}, {"formula": "Ce3Si4", "space_group": "Immm", "share_of_atoms": 0.438, "formation_energy_eV_per_atom": -0.739, "structure_is_from": "Alexandria"}], "energy_above_that_mixture_meV_per_atom": -20}, "measured": ["Measured at an unlisted temperature: a = 8.300 Å, b = 3.955 Å and c = 5.952 Å (Schobinger-Papamantellos and Buschow, Journal of Magnetism and Magnetic Materials 130, 242, 1994; COD 1528027). The relaxed volume is 0.1% larger. In the measured cell, the relaxed fractional coordinates put every atom within 0.04 Å of its measured place.", "The measured magnetic order is antiferromagnetic, in a commensurate pattern, at low temperature (quoted by Dorsch et al., Inorganic Chemistry, 2026).", "The measured Néel temperature is 5.6 K, on a polycrystal (quoted by Das et al., arXiv:1108.1291, 2011).", "The measured effective moment of the f ion is 2.43 μB, fitted above 50 K, from the magnetic susceptibility, on a polycrystal (Dorsch et al., Inorganic Chemistry, 2026).", "The measured melting point is 1903 K, by differential thermal analysis (Bulanova et al., Journal of Alloys and Compounds, 2002).", "A real order can be non-collinear, or repeat over a longer distance than any of the few arrangements that are calculated.", "Measured: Sommerfeld coefficient 11 mJ/(K²·mol of atoms) (FeB type, low-temperature value, magnetically ordered state).", "Measured: band gap 0 eV (FeB type, a metal, no gap).", "Measured: density 5.67 g/cm³ (X-ray density).", "Measured: saturation moment per atom 0.875 μB (orthorhombic FeB-type, single crystal).", "Measured: volume 24.42 Å³/atom (diffraction)."], "notes_on_the_results": {"notes": ["The hull is built from a list of measured and predicted phases of these elements, in the same method. Most of those were relaxed by a learned potential and then loosely by DFT, which in a few left the potential's cell as it was. Where a further search of such a phase's structure and magnetic order ended lower and lowers the hull, that result counts.", "The crystal lies 11 meV per atom above another structure of this formula, one built by analogy with a form of LaSi, in space group Cmcm. That structure has a formation energy of −0.754 eV per atom and 24.2 Å³ per atom, and is listed with 8 atoms in its primitive cell. On its own mesh of k-points, that structure's gap is zero in r²SCAN.", "The relaxed crystal is itself among the listed phases, one from the Materials Project, and the Materials Project or the COD lists a sample in its space group.", "The magnetic order is undecided, since the lowest states are too close to rank with confidence."]}, "run_times": {"relaxation_and_ground_state": ["r²SCAN single point, 13 runs (8 atoms): from 26 s (168 k-points, light settings) to 2.6 min (168 k-points, spin-polarised, light settings) on 4 vCPUs (AMD EPYC), summing to 18 min.", "r²SCAN single point, 11 runs (spin-polarised): from 36 s (16 atoms, 90 k-points, light settings) to 30 min (16 atoms, 216 k-points) on 16 vCPUs (AMD EPYC), summing to 67 min.", "r²SCAN relaxation (8 atoms, 210 k-points, spin-polarised, 5 steps): 72 s on 16 vCPUs (AMD EPYC).", "r²SCAN relaxation, 2 runs (16 atoms, spin-polarised): 16 min (120 k-points, 5 steps) and 36 min (216 k-points, 7 steps) on 32 vCPUs (AMD EPYC).", "r²SCAN single point, with its SCF unconverged (32 atoms, 56 k-points, spin-polarised, light settings): 3.9 min on 16 vCPUs (AMD EPYC).", "r²SCAN relaxation, with its SCF unconverged, 2 runs (16 atoms, spin-polarised): 3.2 min (120 k-points) and 4.8 min (216 k-points) on 16 vCPUs (AMD EPYC).", "r²SCAN single point with band energies (8 atoms, 432 k-points, bands at 212 k-points, spin-polarised): 2.0 min on 16 vCPUs (AMD EPYC).", "Together these used 51 vCPU-hours."]}}